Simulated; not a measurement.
{"formula": "Pr2Sm3NpN6", "space_group": "C2/m", "property": "relaxed structure and formation energy", "method": {"name": "r²SCAN", "program": "our DFT code", "known_error": "On compounds of Pa to Cm in our tests, with or without rVV10, it missed over 50 measured formation enthalpies by 0.07 to 0.08 eV per atom and 147 volumes by 2.2% on average."}, "notes": ["A learned potential took the relaxation's first steps, and DFT finished it. No distortion of lower symmetry was looked for, except any that an order of spins or orbitals brings, so the crystal may be unstable against one.", "The hull is built from a list of measured and predicted phases of these elements, in the same method. Most of those were relaxed by a learned potential and then loosely by DFT, which in a few left the potential's cell as it was.", "The states at the Fermi level are averaged over about 0.1 eV.", "A label such as Sm1 counts that element's sites, in the structure's order.", "Our list of phases has no other structure of this formula, so none was compared.", "Pr and Sm are calculated as trivalent, with their 4f electrons held in the core, so those moments and levels are left out. Their PAW files are pslibrary's, regenerated with an added f projector that was set by agreement with VASP.", "Holding 4f in the core leaves false steps in formation energy from one lanthanide to the next. The energy above the hull mostly cancels these steps. A frozen 4f shell overstates the lanthanides' contraction.", "A partly filled 5f shell has several states in r²SCAN, and a calculation can end in one that is up to 0.1 eV per atom above the lowest, with another gap and another ranking of the magnetic orders. In our tests, r²SCAN's volumes for metals with moments on uranium, plutonium or americium ran from 6% too small to 15% too large.", "The moments on neptunium are the spins alone, without the orbital moment, which opposes the spin and is usually as large or larger. The real moments on neptunium, and their order, may be quite different, and in many such metals they vanish.", "Neptunium has no stable isotope, so this crystal is radioactive.", "DFT can miss strong correlation in the 5f bands of neptunium, so the real states at the Fermi level may be quite different.", "In our tests on compounds of Th, Pa and U, spin–orbit coupling's change in the formation energy was up to 0.08 eV per atom more positive in VASP than in our DFT code.", "Its values with spin–orbit coupling are our DFT code's without it, plus the changes that VASP finds in r²SCAN, since our DFT code can't add it with our PAW files that hold 4f electrons in the core.", "r²SCAN can give a metal moments that are too large, or that the real one lacks, and can choose the wrong order."], "caution": "Some of these results are doubtful; see the notes after them.", "values": {"formation_energy_eV_per_atom": -1.657, "energy_above_hull_meV_per_atom": 0, "band_gap_eV": 0.0, "states_at_fermi_level_per_eV_per_atom": 0.19, "unenhanced_sommerfeld_coefficient_mJ_per_K2_per_mol_of_atoms": 0.44, "density_g_per_cm3": 8.9, "volume_Å3_per_atom": 16.39, "magnetic_order_without_4f_moments": "antiferromagnetic", "kind_of_order_is_decided_in_this_method": false, "net_moment_without_4f_moments_μB_per_formula_unit": 0.0, "formation_energy_with_spin_orbit_eV_per_atom": -1.646, "band_gap_with_spin_orbit_eV": 0.0, "states_at_fermi_level_with_spin_orbit_per_eV_per_atom": 0.17, "dimensions_of_bonding": 3, "is_polar": false, "nearest_neighbours_Å": {"Np–N": 2.43, "Sm–N": 2.5, "Pr–N": 2.58}, "neighbours": {"Pr": "6 N at 2.58 Å, 6 Sm at 3.59 Å, 3 Pr (1 at 3.59 and 2 at 3.60 Å) and 3 Np at 3.60 Å [PrN₆ octahedron, angles 85 to 92°]", "Sm1": "6 N (4 at 2.50 and 2 at 2.64 Å), 4 Pr at 3.59 Å, 2 Np at 3.59 Å and 6 Sm (4 at 3.59 and 2 at 3.61 Å) [SmN₆ octahedron, angles 85 to 95°]", "Sm2": "6 N (4 at 2.50 and 2 at 2.65 Å), 6 Sm (1 at 3.57, 2 at 3.59 and 3 at 3.61 Å), 2 Np at 3.58 Å and 4 Pr at 3.59 Å [SmN₆ octahedron, angles 86 to 92°]", "Np": "6 N (4 at 2.43 and 2 at 2.44 Å), 6 Sm (4 at 3.58 and 2 at 3.59 Å) and 6 Pr at 3.60 Å [NpN₆ octahedron]", "N1": "1 Np at 2.44 Å, 3 Sm (2 at 2.50 and 1 at 2.64 Å) and 2 Pr at 2.58 Å", "N2": "1 Np at 2.43 Å, 3 Sm (2 at 2.50 and 1 at 2.65 Å) and 2 Pr at 2.58 Å"}, "lowest_mixture_of_other_formulas": [{"formula": "SmN", "space_group": "Fm-3m", "share_of_atoms": 0.5, "formation_energy_eV_per_atom": -1.745, "structure_is_from": "the Materials Project"}, {"formula": "Pr5NpN6", "space_group": "C2/m", "share_of_atoms": 0.25, "formation_energy_eV_per_atom": -1.545, "structure_is_from": "Alexandria"}, {"formula": "PrNpN2", "space_group": "R-3m", "share_of_atoms": 0.25, "formation_energy_eV_per_atom": -1.569, "structure_is_by_analogy": true}], "energy_above_that_mixture_meV_per_atom": -5}, "structure": {"cell": {"a": 6.23, "b": 10.784, "c": 6.213, "beta": 109.55}, "sites": [["Pr", "4g", 0, 0.1666, 0], ["Sm", "2c", 0, 0, 0.5], ["Sm", "4h", 0, 0.3343, 0.5], ["Np", "2b", 0, 0.5, 0], ["N", "4i", 0.2676, 0, 0.2475], ["N", "8j", 0.2396, 0.3429, 0.2474]], "relaxed_in": "r²SCAN", "before_relaxation": {"source": "a calculated one from the Alexandria database", "space_group": "C2/m", "cell": {"a": 6.222, "b": 10.772, "c": 6.182, "beta": 109.62}, "sites": [["Pr", "4g", 0, 0.1665, 0], ["Sm", "2c", 0, 0, 0.5], ["Sm", "4h", 0, 0.3345, 0.5], ["Np", "2b", 0, 0.5, 0], ["N", "4i", 0.2768, 0, 0.24], ["N", "8j", 0.2304, 0.349, 0.2381]]}}, "notes_on_the_results": {"notes": ["The values with spin–orbit coupling rest on a further run, with no atom moved and the spins started along c. All the others leave it out. With Pa to Cm we haven't tested the coupling's effect on the formation energy against measurement, and it can differ much between functionals and between programs. The coupling's change in the states at the Fermi level is from a coarse mesh of k-points, which in our tests left it up to 0.06 per eV per atom off.", "Through its 6 N, Pr shares edges with 3 Pr, 6 Sm and 3 Np, and corners with 6 Sm. Through its 6 N, each Sm shares edges with 4 Pr, 6 Sm and 2 Np, and corners with 4 Pr and 2 Np. Through its 6 N, Np shares edges with 6 Pr and 6 Sm, and corners with 6 Sm.", "The formation energy is relative to double hcp Pr, rhombohedral Sm, α-Np and N₂ molecules.", "The magnetic order is undecided, since the lowest states are too close to rank with confidence."]}, "run_times": {"relaxation_and_ground_state": ["The learned potential PET-OMat, first guess at the structure, which DFT may not use (12 atoms): 10 s on 4 vCPUs (AMD EPYC).", "Our DFT code, r²SCAN single point, 2 runs (12 atoms): 40 s (192 k-points, light settings) and 64 s (60 k-points, spin-polarised) on 4 vCPUs (Intel Xeon).", "Our DFT code, r²SCAN single point, 10 runs (spin-polarised): from 17 s (12 atoms, 192 k-points, light settings) to 2.7 min (24 atoms, 96 k-points, light settings) on 16 vCPUs, summing to 13 min.", "Our DFT code, r²SCAN relaxation, 3 runs (spin-polarised): from 4.0 min (24 atoms, 256 k-points, 6 steps) to 7.2 min (12 atoms, 8×8×8 k-mesh, 7 steps) on 16 vCPUs, summing to 15 min.", "Our DFT code, r²SCAN single point with band energies (24 atoms, 256 k-points, bands at 180 k-points, spin-polarised): 2.7 min on 16 vCPUs (Intel Xeon)."]}}